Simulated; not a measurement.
{"formula": "Tb3Rh4Ge13", "space_group": "Pm-3n", "property": "electric field gradients and quadrupole couplings", "method": {"name": "r²SCAN", "program": "our DFT code", "known_error": "In our tests on 74 crystals, 83 quadrupole couplings of various elements lay typically 10% from the measured ones, and within 25% four times in five, though small ones can be far off."}, "notes": ["The gradients are for atoms at rest. Vzz is the tensor's principal value of largest size. A coupling is the size of eQVzz/h, for the isotope's tabulated quadrupole moment Q (Stone, IAEA, INDC(NDS)-0833, 2021). A site's number counts its element's sites in the structure's order.", "In our tests on five metals of lanthanides with 4f in the core, each relaxed in both codes, our DFT code's and VASP's gradients at atoms other than the lanthanide and Pt differed by up to a quarter, and small ones and their asymmetries by more.", "Any hyperfine field from the 4f moments of Tb is left out.", "The remaining notes are on the crystal's structure and ground state.", "Tb is calculated as trivalent, with its 4f electrons held in the core, so their moment and levels are left out. Its PAW file is pslibrary's, regenerated with an added f projector that was set by agreement with VASP."], "caution": "Some of these results are doubtful; see the notes after them.", "structure": {"cell": {"a": 8.966}, "sites": [["Tb", "6c", 0.25, 0, 0.5], ["Rh", "8e", 0.25, 0.25, 0.25], ["Ge", "2a", 0, 0, 0], ["Ge", "24k", 0, 0.1465, 0.308]], "relaxed_in": "r²SCAN", "starting_structure": "a calculated one from the Materials Project"}, "values": {"sites": {"Tb": {"Vzz_1e21_V_per_m2": null}, "Rh": {"Vzz_1e21_V_per_m2": 2.65, "asymmetry": 0.0}, "Ge1": {"Vzz_1e21_V_per_m2": 0.0}, "Ge2": {"Vzz_1e21_V_per_m2": 13.7, "asymmetry": 0.7, "Vzz_axis": "at 90° to its shortest bond (to Rh)", "isotope": "73Ge", "quadrupole_coupling_size_MHz": 64.8, "highest_NQR_line_MHz": 10.4}}}, "ground_state": {"method": "r²SCAN", "program": "our DFT code", "energy_above_hull_meV_per_atom": 75, "magnetic_order_without_4f_moments": "none"}, "notes_on_the_results": {"notes": ["In 10²¹ V/m², Vzz comes out as +12.4 (asymmetry 0.00) at Tb. That isn't given as a value, since the 4f electrons are frozen as a round shell, which leaves out their own gradient.", "By Löwdin's projections, Ge2's p orbital along the axis of Vzz holds 0.75 electrons, and the two across it 0.95 each on average. These counts move charge from anions to cations, so they compare only between sites with like neighbours, and to about 0.03 electron. In our tests an imbalance of under 0.2 electron followed the gradient poorly.", "At Rh, a coarser mesh of k-points may change the gradient by up to a quarter, or by 0.04 × 10²¹ V/m² where it is small."]}, "run_times": {"this_property": ["Our DFT code, r²SCAN single point with electric field gradients, 2 runs (40 atoms): 26 s (5×5×5 k-mesh) and 29 s (128 k-points) on 16 vCPUs (Intel Xeon).", "Our DFT code, r²SCAN single point (40 atoms, 128 k-points): 58 s on 16 vCPUs (Intel Xeon).", "Together these used 30 vCPU-minutes."]}}